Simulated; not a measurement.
{"fragment": "SiH2OC(CH3)(CHC(CH3)(O))", "formula": "SiC5H9O2", "face": "Rh(100)", "about": "Part of a network of reactions for the thermal atomic layer deposition of Rh on itself. The slab was cut from the crystal at rev-vdW-DF2's lattice (a = 3.811 Å), and is 7.6 Å thick, with its lowest 60% of atoms held. In rev-vdW-DF2 its surface energy is 14% above that of the lowest face that was tried, (111). In rev-vdW-DF2's tests of this slab with Cl, CO and an adatom, a finer k-mesh than the energies' moved an energy of adsorption by up to 0.01 eV (0.6%), a wider cell (where the site was the same) by 0.007 eV (0.4%), and more held layers by 0.02 eV (1.1%), where the percentages are of those energies' mean size.", "method": "Plane-wave PAW DFT. rev-vdW-DF2 made the structures and vibrations, from starts that learned potentials proposed, and r²SCAN+rVV10, optB88-vdW and RPBE are single points on those structures. optB88-vdW is close kin to rev-vdW-DF2, so their agreement shows little, and RPBE has no dispersion, so it binds large fragments too weakly. A star marks what is adsorbed. Each fragment is alone in its cell on a clean face, where a film that grows is crowded and rough. Energies are electronic, with no zero-point energy unless they say so. The slab is Rh80, with its lowest 48 atoms held, in a cell of 1.16 nm² by 25 Å, with a dipole correction. Its k-mesh is 2×2 shifted for structures and 3×3 for energies, which are extrapolated from a Gaussian smearing of 0.2 eV. Each energy had a search for lower electronic states. rev-vdW-DF2's also tested for a magnet, and the other methods have spin only where it found one. Free molecules and solids were relaxed in rev-vdW-DF2 too, in cells and meshes of their own, and each method has one cutoff for them and the slab. Atoms count as bonded within 1.22 times the sum of their covalent radii plus 0.1 Å, and hollows of different stacking aren't told apart. Wavenumbers are with the slab held still, so by the reduced mass the stretch of a bond to one of its atoms is too low, by up to about half where that atom is much the lighter.", "search": "The learned potential PET-MAD relaxed 112 starts, which were made by docking it at random sites. It then tried 96 changes to the lowest. Another learned potential relaxed 144 more starts. DFT relaxed 5 of the proposed structures. Its state came from none of those searches' starts, but from a second search or a saddle's descent.", "known_errors": ["Against 9 binding energies of H, O and small molecules on Ru, Rh and Ir, derived from measurements, the mean absolute error was 0.33 eV (29% of the mean size) in rev-vdW-DF2, 0.49 (43%) in r²SCAN+rVV10, 0.33 (29%) in optB88-vdW and 0.29 (25%) in RPBE. In rev-vdW-DF2, all of them were too strong. RPBE's error is mostly that of NH₃ and two alkanes, which it binds too weakly or not at all. In rev-vdW-DF2, 7 differences between them of over 0.2 eV (0.61 on average) were 25% off, and 100% had the right sign. So rev-vdW-DF2 missed our pass mark (0.2 eV and 25%, with differences under 50% off and 85% right in sign). Trends between faces are barely tested. No measured case had a halogen, a precursor or a large ligand, or was on Mo or a compound.", "A random 75 early fragments were searched again, about three times as hard and from another seed. In rev-vdW-DF2 that found a state over 0.1 eV lower (3% of a mean formation energy) in 6 of them, by at most 0.8 eV. The larger ones among them had had about 50 to 65 starts on PET-MAD, where later ones have 112."], "first_starts_that_became_something_else_on_PET-MAD": {"SiHOC(CH3)(CHC(CH3)(O))* + H*": 44, "cyclo[C(CH3)(CHC(CH3)(O))OSi]* + 2 H*": 32, "SiOC(CH3)(CHC(CH3)(O))* + 2 H*": 13, "acac* + SiH* + H*": 11, "others": 10}, "formation_energy_eV": {"reaction": "5 CH4(g) + 2 H2O(g) + SiH4(g) → SiH2OC(CH3)(CHC(CH3)(O))* + 9.5 H2(g)", "rev-vdW-DF2": 1.98, "r²SCAN+rVV10": 2.1, "optB88-vdW": 1.9, "RPBE": 5.11, "range": "3.21 eV, 116% of their mean size (0.20 eV without RPBE)", "signs": "agree"}, "in_rev-vdW-DF2": {"bonded": "C to 1 Rh (×2); O to 1 Rh (×2); C to 2 Rh; Si to 2 Rh", "bonds_to_the_slab_Å": {"C5–Rh(s)": [2.2], "O6–Rh(s)": [2.01], "C7–Rh(s)": [2.35, 2.42], "C9–Rh(s)": [2.1], "O14–Rh(s)": [2.33], "Si15–Rh(s)": [2.32, 2.75]}, "own_bonds_Å": {"C1–C5": 1.51, "C5–O6": 1.33, "C5–C7": 1.46, "C7–C9": 1.46, "C9–C10": 1.51, "C9–O14": 1.4, "O14–Si15": 1.77, "Si15–H16": 1.5, "Si15–H17": 1.5}, "bader_charge_e": -0.11, "bader_charges_e": {"C1": 0.02, "C5": 0.61, "O6": -0.99, "C7": -0.12, "C9": 0.44, "C10": 0.02, "O14": -1.25, "Si15": 2.26}, "work_function_eV": {"clean": 5.37, "with_it": 4.73}, "d_band_centre_of_the_bonded_atoms_when_clean_eV": -1.7, "largest_move_of_a_slab_atom_Å": 0.1, "wavenumbers_cm-1": "60 74 104 136 147 177 212 218 249 267 280 295 308 342 392 422 451 487 557 572 613 686 741 819 851 872 913 942 974 988 996 1078 1152 1209 1253 1335 1348 1377 1400 1404 1412 1414 2091 2113 2894 2898 2948 2954 3013 3024 3057", "poses_and_their_eV_above_it_on_the_structures_mesh": [["C to 1 Rh (×2); O to 1 Rh (×2); C to 2 Rh; Si to 2 Rh", 0.0], ["C to 1 Rh (×3); O to 2 Rh; Si to 1 Rh", 0.24], ["C to 1 Rh (×3); O to 1 Rh; Si to 2 Rh", 0.29], ["C to 1 Rh (×2); O to 2 Rh; Si to 2 Rh; H to 1 Rh", 0.3]], "structure_Å": "C1 0.00 0.00 2.94; H2 -0.96 -0.38 2.55; H3 -0.02 1.10 2.95; H4 0.10 -0.37 3.98; C5 1.14 -0.55 2.12; O6 1.16 -1.87 2.00; C7 2.37 0.24 2.04; H8 2.25 1.26 2.41; C9 3.76 -0.21 2.11; C10 4.71 0.63 2.94; H11 4.45 1.69 2.85; H12 5.75 0.51 2.60; H13 4.65 0.32 4.00; O14 3.96 -1.59 2.21; Si15 5.52 -2.41 2.16; H16 5.12 -3.70 2.80; H17 6.40 -1.69 3.14; Rh(s) 1.04 0.31 0.10; Rh(s) 1.05 -2.41 0.07; Rh(s) 3.78 0.33 0.08; Rh(s) 3.77 -2.43 0.05; Rh(s) 6.44 -2.40 0.02"}, "doubts": ["Some of these results are doubtful; see the notes after them."], "notes_on_the_results": {"doubts": ["In DFT 1 of its 5 starts didn't stay whole, and the lowest of those became SiHOC(CH3)(CHC(CH3)(O))* + H*, so this minimum may be a high and short-lived one, whose energy is no guide to how strongly the face binds it."]}, "run_times": ["a search for a fragment's poses with the learned potential PET-MAD (97 atoms): 1,081 s on 16 vCPUs (AMD EPYC).", "relaxations with a learned potential, and not DFT (97 atoms): 31 s on one shared H100.", "rev-vdW-DF2 relaxation of a slab, 6 runs (80 to 97 atoms): 67 to 424 s each on 16 vCPUs (AMD EPYC, Intel Xeon).", "rev-vdW-DF2 single point on a slab, with a search for lower electronic states, 3 runs (80 to 97 atoms): 36 to 933 s each on 16 vCPUs (AMD EPYC, Intel Xeon).", "r²SCAN+rVV10 single point on a slab, with a search for lower electronic states, 2 runs (80 to 97 atoms): 157 to 244 s each on 16 vCPUs (AMD EPYC).", "optB88-vdW single point on a slab, with a search for lower electronic states, 2 runs (80 to 97 atoms): 58 to 129 s each on 16 vCPUs (AMD EPYC, Intel Xeon).", "RPBE single point on a slab, with a search for lower electronic states, 2 runs (80 to 97 atoms): 115 to 153 s each on 16 vCPUs (AMD EPYC, Intel Xeon).", "rev-vdW-DF2 force constants of an adsorbate by finite differences in the DFT code, 3 runs (97 atoms): 1,416 to 2,341 s each on 16 vCPUs (Intel Xeon)."]}